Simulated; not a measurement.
{"formula": "Cu6SnWS8", "space_group": "F-43m", "property": "point defect", "of": {"defect": "N on S's site", "site": ["S", "16e", 0.8795, 0.8795, 0.8795]}, "method": {"name": "r²SCAN supercell at one k-point, searched from several starting structures in PBEsol, corrected for its size, and set against HSE06's band edges", "program": "VASP 6.6.1, with our DFT code for the band edges and the permittivity, and pydefect 0.10.1 for the correction", "known_error": "Twenty-four acceptors' levels were 0.26 eV from measured ones on average, and mostly too deep; formation energies were 0.5 eV off for Schottky and Frenkel pairs, nearly all in halides, and a like calculation of neutral oxygen vacancies was 0.8 eV off."}, "notes": ["N₂ is taken as no richer than at 1000 K and 1 bar, and all else is at 0 K.", "The remaining notes are on the crystal's structure and ground state.", "r²SCAN puts Cu's and Ag's filled d levels too high, so such a compound's gap is typically 0.6 to 1.1 eV too narrow, and can close."], "caution": "Some of these results are doubtful; see the notes after them.", "structure": {"cell": {"a": 10.808}, "sites": [["Cu", "24f", 0.2515, 0, 0], ["Sn", "4c", 0.25, 0.25, 0.25], ["W", "4a", 0, 0, 0], ["S", "16e", 0.3803, 0.3803, 0.3803], ["S", "16e", 0.8795, 0.8795, 0.8795]], "relaxed_in": "r²SCAN", "starting_structure": "a calculated one from the Materials Cloud three-dimensional crystals database, as copied in the data set Massive Atomic Diversity"}, "values": {"host_band_gap_eV": 1.6, "stable_charges": [0, -1], "transition_levels": [{"charges": "0/-1", "above_valence_band_eV": 0.23, "below_conduction_band_eV": 1.37, "kind": "probably a shallow acceptor"}], "formation_energy_with_fermi_level_at_valence_band_top_eV": {"0": 2.8, "-1": 3.03}, "formation_energy_with_fermi_level_in_mid_gap_eV": 2.23, "growth_for_these_energies": {"favours_the_defect": "most", "chemical_potentials_from_elements_at_0_K_eV": {"N": -1.03, "S": -0.83}, "in_equilibrium_with": ["elemental Cu", "N₂ gas at 1000 K and 1 bar", "solid WS₂ from the Materials Project", "solid Cu₃SnS₄ from Alexandria"]}, "unpaired_electrons": {"0": 1, "-1": 0}}, "ground_state": {"method": "r²SCAN", "program": "our DFT code", "energy_above_hull_meV_per_atom": 0, "magnetic_order": "none"}, "notes_on_the_results": {"notes": ["Charges from +3 to −1 were calculated, in a supercell of 64 atoms whose images lie 10.8 Å apart. There, at one mean-value k-point, away from Γ, VASP relaxed 13 defect structures with PBEsol, and then, with r²SCAN, the best at each charge that the defect held. A relaxation stops, often at its first step in the second functional, once it is predicted to gain under 4 meV more in the first or 8 meV in the second, and that gain is counted. One that runs out of steps may have up to 50 meV left. The size correction (after Kumagai and Oba) uses a static permittivity of 8.4. Of two sites it is on the one that is lowest at a charge of −1, by 0.86 eV in PBEsol. Its other charges were started only there, and on another site its levels may differ.", "Aligned by the mean electrostatic potential, HSE06's valence-band top lies 0.66 eV below r²SCAN's, and its conduction-band bottom 0.14 eV above r²SCAN's, whose gap is 0.80 eV with the supercell's settings. These values leave out spin–orbit coupling, which narrows the ground state's gap by 0.03 eV. Unless it is said below, a deep level stays put while those edges move, so its depth changes by that edge's shift.", "At a charge of 0 the hole has a wide orbital made of the band's own states, so that hole's energy is counted from the valence-band top, and moves with it from r²SCAN to HSE06.", "At a charge of −1, it has 1 W at 1.82 Å and 3 Cu at 2.06 Å, where S had 1 W at 2.26 Å and 3 Cu at 2.32 Å, and lies 0.5 Å off the site. At a charge of 0, with one unpaired electron and 34% of the atoms' spin on five Cu and one S, it has 1 W at 1.82 Å and 3 Cu at 2.07 Å, where S had 1 W at 2.26 Å and 3 Cu at 2.32 Å, and lies 0.5 Å off the site.", "The following capture's numbers are only for information, and aren't settled, since a carrier has a wide orbital, which so small a cell confines. At a charge of 0 the defect can capture an electron from the conduction-band bottom, which frees 1.37 eV. The atoms then move, by 0.5 amu^½ Å in mass-weighted distance, and give 0.03 eV to phonons, so the emission peaks at 1.34 eV. Of that relaxation, 0.02 eV is the correction for the cell's size, mostly for the ions' polarisation beyond it. The motion and its forces are only those within the cell. They relax too little within the cell for the phonons' energy to be told from noise, but by a classical estimate the band is 0.10 eV wide at half its height at 300 K. As it came, that energy is 36 meV, for a Huang–Rhys factor of 0.9, which is only for information. The two states' parabolas cross 13.8 eV up, which is the classical barrier to capture without light. Any error in HSE06's gap passes into these energies.", "With the Fermi level at the valence-band top, the formation energy is 2.96 eV at a charge of +1. By these runs that charge is never stable, and in a larger cell the defect may not keep it.", "The level (0/−1) is probably shallow, since nearly all of its depth is the correction for the cell's size. Only the nearest neighbours are listed, so longer bonds may be left out.", "The remaining notes are on the crystal's structure and ground state.", "Learned potentials relaxed some other structures of this formula and put them higher, and DFT didn't calculate them, so one may still be lower."]}, "run_times": {"this_property": ["Our DFT code, r²SCAN single point (16 atoms, 3×3×3 k-mesh): 11 s on 4 vCPUs (AMD EPYC).", "Our DFT code, HSE06 single point (16 atoms, 4×4×4 k-mesh): 38 s on 16 vCPUs (AMD EPYC).", "Our DFT code, r²SCAN single point with band energies (16 atoms, 4×4×4 k-mesh, bands at 4 k-points): 13 s on 4 vCPUs (AMD EPYC).", "Our DFT code, r²SCAN DFPT Γ-point phonons, permittivity and Born charges with their ground state (16 atoms, 5×5×5 k-mesh, further k-points of its own for the field's response): 98 s on 16 vCPUs (AMD EPYC).", "pydefect, finite-size charge corrections, 15 runs: 2 to 3 s each on 4 vCPUs (AMD EPYC), summing to 33 s.", "Its runs, timed or not, include those on the perfect crystal, and any on an element, but not those behind its hull of competing phases."]}}